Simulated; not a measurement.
{"formula": "RuAsSe", "space_group": "P2_1", "property": "doping limits", "method": {"name": "r²SCAN supercells of the charged native defects, at one k-point, corrected for their size, and set against HSE06's band edges", "program": "VASP 6.6.1, with our DFT code for the band edges and the permittivity, and pydefect 0.10.1 for the correction", "known_error": "Where two crystals' limits differed by 0.75 eV or more, the one with the lower value had reached the higher measured carrier density in 26 of 26 p-type pairs, mostly against three oxides, and 36 of 47 n-type ones, and in wide gaps the limits can be too hopeful by 0.7 eV or more."}, "notes": ["A limit is the Fermi level at which the first of these native defects costs nothing, and says nothing of whether a dopant dissolves or is shallow."], "structure": {"cell": {"a": 6.12, "b": 6.09, "c": 6.201, "beta": 112.98}, "sites": [["Ru", "2a", 0.2243, 0, 0.4571], ["Ru", "2a", 0.2247, 0.4985, 0.9591], ["As", "2a", 0.1553, 0.1397, 0.0737], ["As", "2a", 0.3501, 0.6332, 0.3758], ["Se", "2a", 0.1603, 0.3748, 0.5672], ["Se", "2a", 0.3461, 0.8808, 0.8799]], "relaxed_in": "r²SCAN", "starting_structure": "a calculated one from the Open Quantum Materials Database"}, "values": {"host_band_gap_eV": 1.69, "p_type_limit_above_valence_band_eV": 0.58, "n_type_limit_below_conduction_band_eV": 0.55, "growth_for_these_limits": "the best for each doping"}, "ground_state": {"method": "r²SCAN", "program": "our DFT code", "energy_above_hull_meV_per_atom": 33, "magnetic_order": "none"}, "notes_on_the_results": {"notes": ["The limits are from vacancies of Ru, As and Se; the vacancy of a whole AsSe group; interstitial Ru, As and Se; the antisites Ru on As, Ru on Se, As on Ru, As on Se, Se on Ru and Se on As. Net charges are in brackets, with any spin. The elements' usual charges are no guide here, so each is taken with its electrons paired at growing charges of both signs, up to one that is too great for it, and beyond 4 only as far as its ions' full charges lead. Unpaired electrons are tried where one of those states has a level for them. A listed state needn't be the defect's stable one anywhere in the gap, and at a high charge may include carriers that the host traps beside it. A defect that rebuilds its bonds in a way that wasn't calculated may cost less, which would make a limit too hopeful. No group was calculated as an interstitial. The supercell has 72 atoms, and its images lie 11.5 Å apart. There, at one mean-value k-point, away from Γ, VASP relaxed 255 defect structures with PBEsol, and then, with r²SCAN, each defect's best at each charge that it held. A relaxation stops, often at its first step in the second functional, once it is predicted to gain under 4 meV more in the first or 8 meV in the second, and that gain is counted. One that runs out of steps may have up to 50 meV left. The size correction (after Kumagai and Oba) uses a static permittivity of 23 to 26 by axis.", "Aligned by the mean electrostatic potential, HSE06's valence-band top lies 0.40 eV below r²SCAN's, and its conduction-band bottom 0.24 eV above r²SCAN's, whose gap is 1.04 eV with the supercell's settings. The chemical potentials are bounded by the crystal's competing phases, calculated in our DFT code with r²SCAN at 0 K. Any lower form of its own formula is ignored.", "p-type limit: 0.58 eV, counted from the valence-band top into the gap. With the Fermi level there, Se on As (+) costs nothing. This is in the growth that favours p-type doping most, with chemical potentials, counted from the elements at 0 K, of −1.29 eV for Ru, −0.03 eV for As and −0.21 eV for Se, in equilibrium with solid RuAs₂ from the Materials Project and solid As₂Se₃ from the Materials Project.", "In that growth, with the Fermi level at the valence-band top, the formation energies, in the order in which the donors would pin it, are −0.58 eV for Se on As (+), 0.17 eV for As on Se (+), 1.41 eV for Se on Ru (4+), 1.94 eV for Se on Ru (5+, spin 1/2), 1.17 eV for Se on Ru (3+, spin 1/2), 1.20 eV for As on Ru (3+), 0.97 eV for As on Ru (2+, spin 1/2), 0.99 eV for Se on Ru (2+), 2.67 eV for interstitial As (5+), 2.55 eV for interstitial As (4+, spin 1/2), 2.65 eV for the Ru vacancy (4+), 2.27 eV for the Ru vacancy (3+, spin 1/2), 3.36 eV for interstitial Se (4+), 0.85 eV for As on Ru (+), 2.57 eV for interstitial Ru (3+, spin 1/2), 3.45 eV for interstitial Ru (4+), 2.71 eV for interstitial As (3+), 1.96 eV for the Ru vacancy (2+), 3.36 eV for the As vacancy (3+), 3.63 eV for Ru on As (3+), 5.13 eV for Ru on Se (4+), 3.97 eV for interstitial Se (3+, spin 1/2), 2.78 eV for interstitial Ru (2+), 1.44 eV for Se on Ru (+, spin 1/2), 3.11 eV for the Se vacancy (2+), 5.05 eV for Ru on Se (3+, spin 1/2), 3.49 eV for interstitial As (2+, spin 1/2), 1.87 eV for the Ru vacancy (+, spin 1/2), 3.76 eV for the As vacancy (2+, spin 1/2), 3.82 eV for interstitial Se (2+), 5.85 eV for the AsSe vacancy (3+), 4.03 eV for Ru on As (2+, spin 1/2), 4.21 eV for Ru on Se (2+), 5.65 eV for the AsSe vacancy (2+, spin 1/2), 2.98 eV for the Se vacancy (+, spin 1/2), 3.43 eV for the As vacancy (+), 3.56 eV for interstitial Ru (+, spin 1/2), 3.77 eV for Ru on As (+, spin 1), 3.93 eV for interstitial As (+), 4.68 eV for Ru on Se (+, spin 1/2), 4.68 eV for interstitial Se (+, spin 1/2) and 5.68 eV for the AsSe vacancy (+). Where a defect costs more at a greater charge, by these energies it never takes that charge with the Fermi level in the gap. Se on As (+) has 3 Ru at 2.48 to 2.53 Å and 1 Se at 2.57 Å, where As had 3 Ru at 2.48 to 2.53 Å and 1 Se at 2.51 Å.", "n-type limit: 0.55 eV, counted from the conduction-band bottom into the gap. With the Fermi level there, As on Se (−) costs nothing. This is in the growth that favours n-type doping most, with chemical potentials, counted from the elements at 0 K, of −1.26 eV for Ru, −0.12 eV for As and −0.16 eV for Se, in equilibrium with solid RuSe₂ from the Materials Project and solid As₂Se₃ from the Materials Project.", "In that growth, with the Fermi level at the conduction-band bottom, the formation energies, in the order in which the acceptors would pin it, are −0.55 eV for As on Se (−), 0.33 eV for the Ru vacancy (2−), 0.26 eV for Se on As (−), 0.79 eV for the Ru vacancy (3−, spin 1/2), 1.08 eV for the Ru vacancy (4−), 3.50 eV for the As vacancy (5−), 3.12 eV for the As vacancy (4−, spin 1/2), 2.51 eV for the Se vacancy (3−, spin 1/2), 2.60 eV for the As vacancy (3−, spin 1), 1.06 eV for the Ru vacancy (−, spin 1/2), 4.55 eV for the AsSe vacancy (4−, spin 3/2), 2.30 eV for the Se vacancy (2−, spin 1), 2.34 eV for Se on Ru (2−), 2.54 eV for the As vacancy (2−, spin 1/2), 3.96 eV for Ru on As (3−), 4.44 eV for the AsSe vacancy (3−, spin 1), 3.42 eV for Ru on Se (2−), 5.18 eV for interstitial As (3−), 1.89 eV for As on Ru (−), 3.96 eV for Ru on As (2−, spin 1/2), 4.47 eV for interstitial Ru (2−), 4.52 eV for the AsSe vacancy (2−, spin 1/2), 2.30 eV for Se on Ru (−, spin 1/2), 2.41 eV for the As vacancy (−), 5.02 eV for interstitial Se (2−), 2.70 eV for the Se vacancy (−, spin 1/2), 3.67 eV for Ru on As (−), 3.86 eV for Ru on Se (−, spin 1/2), 4.17 eV for interstitial Ru (−, spin 1/2), 5.05 eV for interstitial As (−), 5.21 eV for the AsSe vacancy (−) and 5.52 eV for interstitial Se (−, spin 1/2). Where a defect costs more at a greater charge, by these energies it never takes that charge with the Fermi level in the gap. As on Se (−) has 3 Ru at 2.44 Å and 1 As at 2.47 Å, where Se had 3 Ru at 2.42 to 2.46 Å and 1 As at 2.51 Å.", "The Se vacancy (4+), the Se vacancy (3+), As on Se (3+), As on Se (2+), Se on As (3+) and Se on As (2+) are left out, since each doesn't hold that charge here, and takes electrons from the valence band or from distant atoms. The Se vacancy (4−), interstitial Ru (4−), interstitial Ru (3−), interstitial As (2−), interstitial Se (4−), interstitial Se (3−), Ru on Se (4−), Ru on Se (3−), As on Ru (3−), As on Ru (2−), As on Se (3−), As on Se (2−), Se on Ru (4−), Se on Ru (3−), Se on As (3−) and Se on As (2−) are left out, since each doesn't hold that charge here, and gives electrons to the conduction band or to distant atoms. Whether a defect holds a charge was tested only in PBEsol or r²SCAN, so a state that is left out might be held with the Fermi level between r²SCAN's band edge and HSE06's. A hole or an electron in a wide orbital that is made of a band's own states is taken to move with that band's edge from r²SCAN to HSE06. The formation energies above include that change, which is 0.80 eV for the Ru vacancy (2+), 1.61 eV for the Ru vacancy (4+), 0.40 eV for the Ru vacancy (+, spin 1/2), 1.21 eV for the Ru vacancy (3+, spin 1/2), 0.80 eV for the As vacancy (+), 0.80 eV for the As vacancy (3+), 1.21 eV for the As vacancy (2+, spin 1/2), 0.80 eV for the Se vacancy (2+), 0.40 eV for the Se vacancy (+, spin 1/2), 0.80 eV for the AsSe vacancy (3+), 0.40 eV for the AsSe vacancy (2+, spin 1/2), 0.80 eV for interstitial Ru (4+), 0.40 eV for interstitial Se (3+, spin 1/2), 0.40 eV for Ru on As (2+, spin 1/2), 0.80 eV for Ru on Se (4+), 0.40 eV for Ru on Se (+, spin 1/2), 0.80 eV for Ru on Se (3+, spin 1/2), 0.80 eV for As on Ru (3+), 0.40 eV for As on Ru (2+, spin 1/2), 0.80 eV for Se on Ru (4+), 1.21 eV for Se on Ru (5+, spin 1/2), 0.40 eV for Se on Ru (3+, spin 1/2), 0.49 eV for the Ru vacancy (4−), 0.24 eV for the Ru vacancy (3−, spin 1/2), 0.73 eV for the As vacancy (3−, spin 1), 1.47 eV for the As vacancy (5−), 0.49 eV for the As vacancy (2−, spin 1/2), 1.22 eV for the As vacancy (4−, spin 1/2), 0.24 eV for the Se vacancy (2−, spin 1), 0.24 eV for the Se vacancy (−, spin 1/2), 0.73 eV for the Se vacancy (3−, spin 1/2), 0.24 eV for the AsSe vacancy (3−, spin 1), 0.49 eV for the AsSe vacancy (4−, spin 3/2), 0.49 eV for interstitial Ru (2−), 0.49 eV for interstitial As (3−), 0.24 eV for interstitial Se (−, spin 1/2), 0.49 eV for As on Ru (−), 0.49 eV for Se on Ru (2−) and 0.24 eV for Se on Ru (−, spin 1/2).", "The remaining notes are on the crystal's structure and ground state.", "The crystal lies 33 meV per atom above another structure of this formula, one from our own calculations in space group P2_1/c.", "At its size, the gap in r²SCAN is typically 20 to 40% too narrow, by our tests, and can be under half the real one."]}, "run_times": {"this_property": ["Our DFT code, r²SCAN single point (12 atoms, 48 k-points): 19 s on 4 vCPUs (Intel Xeon).", "Our DFT code, HSE06 single point with band energies (12 atoms, 72 k-points, bands at 6 k-points): 4.7 min on 16 vCPUs (Intel Xeon).", "Our DFT code, r²SCAN single point with band energies (12 atoms, 96 k-points, bands at 4 k-points): 29 s on 4 vCPUs (Intel Xeon).", "Our DFT code, r²SCAN DFPT Γ-point phonons, permittivity and Born charges with their ground state (12 atoms, 5×5×5 k-mesh, further k-points of its own for the field's response): 3.1 min on 16 vCPUs (Intel Xeon).", "pydefect, finite-size charge corrections, 343 runs: 1 to 15 s each on 4 vCPUs, summing to 14 min.", "Its runs, timed or not, include those on the perfect crystal, and any on an element, but not those behind its hull of competing phases."]}}